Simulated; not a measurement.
{"formula": "Y4Mg3Ni2", "space_group": "P2/m", "property": "core-level shift in X-ray photoemission", "of": {"line": "Y 3d", "reference": "yttrium, in space group 194"}, "method": {"name": "r²SCAN without spin–orbit coupling, with a core electron lifted to the Fermi level on one atom in a supercell of 36 atoms, and the valence electrons relaxed (ΔSCF). Our own script subtracts the reference crystal's result", "program": "VASP 6.6.1", "known_error": "In our tests on 43 lines of metals it missed the measured shifts by 0.3 eV on average, and Pd's and Pt's in intermetallics were about 0.6 too high."}, "notes": ["The sites of Y are numbered as the structure lists them, and a value without a site is the mean over its atoms.", "A positive shift is a higher binding energy than the reference's. The initial-state part is from the level's depth in the ground state, and the screening part is positive where the hole is screened less well than in the reference. Satellites, vibrations and surfaces are left out.", "The level's depth is from the crystal's own cell, and the screening part from two runs of the supercell with the same settings, with the hole and without. There the hole's atom is a species of its own, and the others may have softer PAW files.", "The reference was calculated at its measured structure."], "values": {"binding_energy_from_the_fermi_level_eV": 155.89, "binding_energy_shift_eV": 0.09, "initial_state_part_eV": -0.06, "screening_part_eV": 0.15, "binding_energy_from_the_fermi_level_by_site_eV": {"Y1": 155.75, "Y2": 156.02}, "binding_energy_shift_by_site_eV": {"Y1": -0.05, "Y2": 0.22}, "initial_state_part_by_site_eV": {"Y1": -0.16, "Y2": 0.03}, "screening_part_by_site_eV": {"Y1": 0.11, "Y2": 0.19}, "counted_from": "the Fermi level", "reference_counted_from": "the Fermi level"}, "structure": {"cell": {"a": 7.494, "b": 3.622, "c": 8.4, "beta": 108.3}, "sites": [["Y", "2m", 0.0907, 0, 0.7228], ["Y", "2m", 0.3934, 0, 0.1735], ["Mg", "1b", 0, 0.5, 0], ["Mg", "2n", 0.2954, 0.5, 0.5011], ["Ni", "2n", 0.3452, 0.5, 0.8928]], "relaxed_in": "r²SCAN", "starting_structure": "a calculated one, made by putting other elements into a structure from the Materials Project or the Crystallography Open Database and relaxing it with the learned potential PET-OMat"}, "ground_state": {"method": "r²SCAN", "program": "our DFT code", "energy_above_hull_meV_per_atom": 0, "magnetic_order": "none"}, "run_times": {"this_property": ["VASP, r²SCAN ground state with its core levels, 2 runs: 54 s (2 atoms, 3,888 k-points) and 10 min (9 atoms, 420 k-points) on 16 vCPUs.", "VASP, r²SCAN ΔSCF core-level binding energy from a ground state and a core-hole run, 3 runs (36 atoms): from 9.4 min (3×3×3 k-mesh) to 20 min (36 k-points) on 16 vCPUs (AMD EPYC), summing to 48 min.", "Together these used 16 vCPU-hours.", "Its runs, timed or not, include those on its reference."]}}